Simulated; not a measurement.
{"formula": "Sr2AgIn8", "space_group": "P4/mmm", "property": "optical response and colour of a metal", "method": {"name": "r²SCAN", "program": "dft", "known_error": "In our tests on 21 metals, its reflectance near 633 nm missed the measured one by 4 percentage points in the median, but by 19 to 28 in copper, TiN and AuAl₂, and in an earlier test by 38 in VN."}, "notes": ["The spectrum is that of independent particles, without local fields or spin–orbit coupling. The free electrons' damping isn't calculated, but taken as 0.1 eV. The transitions between bands are smeared by 0.1 eV, and their lifetimes, which would smooth peaks and dips, are left out.", "A reflectance is a flat surface's at normal incidence, and the colour is that of its mirror reflection in daylight. They and ε are means over polarisations. The film is free-standing and has that mean ε, and the sunlight is AM1.5G. The sphere is far smaller than the wavelength, and a value for a range is a mean over photon energy.", "The lowest plasmon is taken as the first energy at which ε₁ rises through zero with an ε₂ under 2, or under 5 if that zero is sharp. The strongest peak of energy loss can lie far higher. Over 8 eV ε₁ often grazes zero, so the plasmon can be many eV wide, and another zero could have counted. Its energy hasn't been tested against measurement."], "values": {"unscreened_plasma_energy_of_free_electrons_eV": 5.53, "least_unscreened_plasma_energy_over_polarisations_eV": 4.68, "polarisation_of_plasmon_and_onset": "across c", "lowest_plasmon_eV": 11.25, "interband_onset_eV": null, "reflectance_percent": {"450 nm": 76, "550 nm": 77, "633 nm": 79, "650 nm": 79}, "permittivity_at_633_nm": {"ε1": -22, "ε2": 17}, "interband_ε2": {"0.5 eV": 99, "0.75 eV": 79, "1 eV": 47, "1.25 eV": 48, "1.5 eV": 34, "2 eV": 16, "3 eV": 6.2, "5 eV": 3.9}, "plasmonic_quality_−ε1/ε2_at_633_nm": 1.3, "colour_CIELAB": {"L*": 91, "a*": 0, "b*": 1, "C*": 1}, "sunlight_absorbed_by_an_opaque_piece_percent": 21, "daylight_through_a_10_nm_film_percent": 22, "width_of_hyperbolic_range_eV": 0.0, "absorption_of_a_small_sphere_in_water_um2_per_um3": {"400 to 700 nm": 12, "700 to 1350 nm": 2.4}, "mean_interband_ε2_from_800_to_2500_nm": 59}, "structure": {"cell": {"a": 4.88, "c": 12.456}, "sites": [["Sr", "2g", 0, 0, 0.3102], ["Ag", "1a", 0, 0, 0], ["In", "2e", 0, 0.5, 0.5], ["In", "2h", 0.5, 0.5, 0.2993], ["In", "4i", 0, 0.5, 0.1248]], "relaxed_in": "r²SCAN", "starting_structure": "a calculated one from the Alexandria database"}, "ground_state": {"method": "r²SCAN", "program": "dft", "energy_above_hull_meV_per_atom": 72, "magnetic_order": "none"}, "notes_on_the_results": {"notes": ["The free electrons' plasma energy is 5.53 eV (5.9 across c and 4.7 along c). The plasmon is given for light polarised across c, where the crystal conducts best. With the transitions between bands, the lowest plasmon lies at 11.25 eV, where that polarisation's ε₁ rises through zero and ε₂, with the free electrons' part, is 0.32.", "For light polarised across c, the ε₂ of the transitions between bands is already over 1 at 0.3 eV, the lowest energy that is looked at, so no onset is given. A clear window, in which it stays under 1 just above the plasmon, is looked for only where the plasmon lies under 5 eV.", "The absorption of a small sphere of it in water has no strong, clear peak between 0.5 and 5 eV, but rises to 135 μm² per μm³ by 5 eV. The sphere's plasmon needs ε₁ near −3.5 and a small ε₂."]}, "run_times": {"this_property": ["r²SCAN single point with independent-particle optics (11 atoms, 196 k-points, 98-point k-mesh for the optics, 166 bands, k·p interpolation between the k-points): 94 s on 4 vCPUs (AMD EPYC)."]}}